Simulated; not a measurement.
{"formula": "Ag14AuZn", "space_group": "Amm2", "property": "plasma frequency and Fermi velocity", "method": {"name": "r²SCAN", "program": "The DFT code and BoltzTraP2 26.3.1", "known_error": "In our tests on 28 metals, its plasma frequencies missed the measured ones by 13% in the median and were mostly too high, most of all in the magnets Fe and FeSn, at 1.7 and 2.6 times the measured."}, "notes": ["The sums over the Fermi surface are at 300 K, without spin–orbit coupling. The plasma frequency is Drude's, unscreened. All electrons are taken to have one mean free path λ, which isn't calculated. Correlations that make electrons heavier are left out."], "caution": "Some of these results are doubtful; see the notes after them.", "values": {"plasma_frequency_eV": 7.16, "rms_fermi_velocity_1e5_m_per_s": 11.5, "resistivity_times_mean_free_path_1e-16_ohm_m2": 11.7, "lowest_plasma_frequency_eV": 6.48, "highest_plasma_frequency_eV": 7.56, "resistivity_times_mean_free_path_along_best_axis_1e-16_ohm_m2": 10.5, "resistivity_times_mean_free_path_along_worst_axis_1e-16_ohm_m2": 14.1}, "structure": {"cell": {"a": 9.475, "b": 5.751, "c": 10.048}, "sites": [["Ag", "2a", 0, 0, 0], ["Ag", "2a", 0, 0, 0.4992], ["Ag", "4c", 0.2479, 0, 0.6652], ["Ag", "4c", 0.2517, 0, 0.1665], ["Ag", "4d", 0, 0.2491, 0.2506], ["Ag", "4e", 0.5, 0.2499, 0.5819], ["Ag", "8f", 0.2529, 0.248, 0.4151], ["Au", "2b", 0.5, 0, 0.831], ["Zn", "2b", 0.5, 0, 0.3307]], "relaxed_in": "r²SCAN", "starting_structure": "a calculated one from the Alexandria database"}, "ground_state": {"method": "r²SCAN", "program": "dft", "energy_above_hull_meV_per_atom": 14, "magnetic_order": "none"}, "notes_on_the_results": {"notes": ["The plasma frequency is 7.56 eV along b, 7.39 along c and 6.48 along a, with a root mean square of 7.16. On their own k-mesh, these sums have 0.26 states per eV and atom at the Fermi level.", "The resistivity times λ is 10.5 × 10⁻¹⁶ Ω m² along b, 11.1 along c and 14.1 along a, with a harmonic mean of 11.7.", "A check of the slopes at some points suggests that the interpolation makes the plasma frequency about 3% too low."]}, "run_times": {"this_property": ["r²SCAN single point with band energies, 60 runs (16 atoms, 180 k-points): from 16 s (bands at 63 k-points) to 5.8 min (bands at 486 k-points) on 16 vCPUs, summing to 2.2 h.", "BoltzTraP2, band interpolation and Boltzmann transport, 5 runs (16 atoms, 8 bands): from 11 s (63 irreducible k-points) to 49 s (2,496 irreducible k-points) on 4 vCPUs (AMD EPYC), summing to 1.8 min.", "BoltzTraP2, band interpolation and Boltzmann transport, 2 runs (16 atoms, 8 bands): 3.5 min (6,886 irreducible k-points) and 16 min (14,113 irreducible k-points) on 32 vCPUs (AMD EPYC).", "Together these used 46 vCPU-hours."]}}